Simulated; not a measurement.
{"series": "Reduction of M(IV) with 1 × chloride, at a net charge of +1, to M(III), with no proton", "what_changes": "the element M", "about": "These values are gathered from the members' own records, and the series may have further members that aren't given here. A pair of members is compared in the methods that have both. The methods disagree on it if two put it in opposite orders, each by more than any stated margin, and it's otherwise too close to tell if one is within that margin. Signs are counted likewise. A percentage is null where the mean size is within the margin. Agreement between methods doesn't show that they're right.", "quantities": [{"quantity": "standard potential against the hydrogen electrode, in V, with 12 outer waters", "methods_and_checks": ["Single points in def2-TZVPD and SMD water, with any CCSD(T) in a local approximation (DLPNO) and near its basis limit, on B3LYP-D4's structures and vibrations of the lowest forms that a learned potential proposed, at 25 °C. Any CCSD(T) has ωB97M-V's outer waters. All methods share their arrangements, which scatter by about 6 kJ/mol a solute, so small differences between members may be chance. Against 76 potentials that were measured, or follow from measured constants, ωB97M-V's values with 12 outer waters were 0.20 V off on average (34% of their mean size), with a mean error of +0.12. The other methods' average misses were: PBE0-D3(BJ) 0.19, r²SCAN-D4 0.31, CCSD(T) 0.08 (on 12). Between like-charged cases that differ only in the ion or the ligand, the 104 changes were off by 35% of their measured mean size, and 96% of the 83 of 0.2 V or more had the right sign. Within one oxidation state, the 46 changes were off by 14% of their measured mean size, and 100% of the 35 of 0.2 V or more had the right sign. The check of ωB97M-V, whose marks were 0.3 V, 50% and 85%, was passed."], "members": [{"member": "Ti", "note": "[TiOCl(H₂O)₄]⁺ + e⁻ ⇌ [TiCl(OH)₂(H₂O)₃].", "ωB97M-V": -0.26, "PBE0-D3(BJ)": -0.37, "r²SCAN-D4": -0.78}, {"member": "V", "note": "[VOCl(H₂O)₄]⁺ + e⁻ ⇌ [VCl(OH)₂(H₂O)₃].", "ωB97M-V": 0.41, "PBE0-D3(BJ)": 0.36, "r²SCAN-D4": -0.01}], "agreement": {"margin": 0.05, "all methods": {"on_each_member's_sign": {"agree": 1, "disagree": 0, "too_close_to_tell": 1}, "on_each_pair's_order": {"agree": 1, "disagree": 0}}, "PBE0-D3(BJ) against ωB97M-V": {"on_each_member's_sign": {"agree": 2, "disagree": 0}, "on_each_pair's_order": {"agree": 1, "disagree": 0}, "mean_difference": -0.08, "mean_absolute_difference_as_percent_of_the_mean_size": 23.9, "mean_absolute_difference_in_changes_between_members_as_percent_of_their_mean_size": 9.0}, "r²SCAN-D4 against ωB97M-V": {"on_each_member's_sign": {"agree": 1, "disagree": 0, "too_close_to_tell": 1}, "on_each_pair's_order": {"agree": 1, "disagree": 0}, "mean_difference": -0.47, "mean_absolute_difference_as_percent_of_the_mean_size": 140.3, "mean_absolute_difference_in_changes_between_members_as_percent_of_their_mean_size": 14.9}}}, {"quantity": "standard potential against the hydrogen electrode, in V, with no outer waters", "methods_and_checks": ["Single points in def2-TZVPD and SMD water, with any CCSD(T) in a local approximation (DLPNO) and near its basis limit, on B3LYP-D4's structures and vibrations of the lowest forms that a learned potential proposed, at 25 °C. Each species' form was chosen by ωB97M-V, allowing for outer waters, and so needn't be its lowest without them, or in another method. Against 76 potentials that were measured, or follow from measured constants, ωB97M-V's values with no outer waters were 0.47 V off on average (83% of their mean size), with a mean error of +0.43. The other methods' average misses were: PBE0-D3(BJ) 0.36, r²SCAN-D4 0.27, LC-ωPBE-D3(BJ) 0.44, CCSD(T) 0.29 (on 12). Between like-charged cases that differ only in the ion or the ligand, the 104 changes were off by 29% of their measured mean size, and 99% of the 83 of 0.2 V or more had the right sign. Within one oxidation state, the 46 changes were off by 18% of their measured mean size, and 100% of the 35 of 0.2 V or more had the right sign. The check of ωB97M-V, whose marks were 0.3 V, 50% and 85%, was missed."], "members": [{"member": "Ti", "note": "[TiOCl(H₂O)₄]⁺ + e⁻ ⇌ [TiCl(OH)₂(H₂O)₃].", "ωB97M-V": 0.02, "PBE0-D3(BJ)": -0.26, "r²SCAN-D4": -0.63, "LC-ωPBE-D3(BJ)": -0.12}, {"member": "V", "note": "[VOCl(H₂O)₄]⁺ + e⁻ ⇌ [VCl(OH)₂(H₂O)₃].", "ωB97M-V": 0.5, "PBE0-D3(BJ)": 0.27, "r²SCAN-D4": -0.07, "LC-ωPBE-D3(BJ)": 0.31}], "agreement": {"margin": 0.05, "all methods": {"on_each_member's_sign": {"agree": 0, "disagree": 1, "too_close_to_tell": 1}, "on_each_pair's_order": {"agree": 1, "disagree": 0}}, "PBE0-D3(BJ) against ωB97M-V": {"on_each_member's_sign": {"agree": 1, "disagree": 0, "too_close_to_tell": 1}, "on_each_pair's_order": {"agree": 1, "disagree": 0}, "mean_difference": -0.255, "mean_absolute_difference_as_percent_of_the_mean_size": 98.1, "mean_absolute_difference_in_changes_between_members_as_percent_of_their_mean_size": 10.4}, "r²SCAN-D4 against ωB97M-V": {"on_each_member's_sign": {"agree": 0, "disagree": 1, "too_close_to_tell": 1}, "on_each_pair's_order": {"agree": 1, "disagree": 0}, "mean_difference": -0.61, "mean_absolute_difference_as_percent_of_the_mean_size": 234.6, "mean_absolute_difference_in_changes_between_members_as_percent_of_their_mean_size": 16.7}, "LC-ωPBE-D3(BJ) against ωB97M-V": {"on_each_member's_sign": {"agree": 1, "disagree": 0, "too_close_to_tell": 1}, "on_each_pair's_order": {"agree": 1, "disagree": 0}, "mean_difference": -0.165, "mean_absolute_difference_as_percent_of_the_mean_size": 63.5, "mean_absolute_difference_in_changes_between_members_as_percent_of_their_mean_size": 10.4}}}]}